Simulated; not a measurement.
{"formula": "ScNbNi2Sn2", "space_group": "Pmn2_1", "property": "refractive index and optical absorption", "method": {"name": "r²SCAN by independent particles, moved to HSE06's gap, without excitons, local fields, phonons or spin–orbit coupling", "program": "dft", "known_error": "In our tests on 54 crystals with direct gaps over 1.2 eV, it missed the refractive index measured below the gap by 3% on average, while Abbe numbers were about a quarter too high, and absorption near the edge was often only half the measured."}, "notes": ["The onsets share the error of HSE06's gap. In our tests on eight compounds of Cr, Fe, Co or Ni without moments, HSE06's gap was always wider than the measured one, by 0.5 to 2.3 eV, about as much as it lay above plain r²SCAN's.", "The remaining notes are on the crystal's structure and ground state.", "In an intermetallic compound, boride, carbide or silicide of a transition metal, the gap in r²SCAN can be too wide as well as too narrow."], "values": {"refractive_index_at_long_wavelengths": 4.59, "electronic_permittivity": 21.1, "refractive_index_at_589_nm": 5.31, "refractive_index_at_589_nm_by_polarisation": {"along a": 5.66, "along b": 4.53, "along c": 5.67}, "birefringence_at_long_wavelengths": 0.034, "birefringence_at_589_nm": 1.142, "abbe_number": null, "onset_of_direct_absorption_at_1_per_μm_eV": 1.07, "onset_above_band_gap_eV": 0.56, "onset_of_direct_absorption_at_10_per_μm_eV": 1.32, "direct_absorption_at_589_nm_per_μm": 52, "efficiency_of_an_ideal_solar_cell_0.5_μm_thick_by_direct_absorption_percent": 10.8}, "structure": {"cell": {"a": 4.254, "b": 8.539, "c": 6.029}, "sites": [["Sc", "2a", 0, 0.1223, 0], ["Nb", "2a", 0, 0.6262, 0.0139], ["Ni", "2a", 0, 0.3844, 0.2686], ["Ni", "2a", 0, 0.8628, 0.245], ["Sn", "2a", 0, 0.1248, 0.4977], ["Sn", "2a", 0, 0.6261, 0.5162]], "relaxed_in": "r²SCAN", "starting_structure": "a calculated one from the Open Quantum Materials Database"}, "ground_state": {"method": "r²SCAN", "program": "dft", "energy_above_hull_meV_per_atom": 0, "magnetic_order": "none"}, "notes_on_the_results": {"notes": ["Every transition is moved up by 0.06 eV, which makes the least direct gap 0.61 eV, as in HSE06. The band gap in HSE06 is 0.52 eV, and without phonons nothing is absorbed between the two.", "The transition across r²SCAN's least direct gap, at Γ, is forbidden or nearly so: its Kane energy 2|p|²/m is under 0.01 eV. The first transition at that point whose mean Kane energy is 1 eV or more lies 1.81 eV higher.", "Direct absorption that is under 1 per μm, but can still matter in a thick piece, begins at the least direct gap of 0.61 eV.", "Some polarisation reaches 1 per μm at 1.00 eV, and at 1.17 eV all of them do, a spread of 0.16 eV. By axis, it is first reached at 1.00 eV along a, 1.17 eV along b and 1.07 eV along c.", "Up to 8 eV, the mean ε₂, smoothed by 0.1 eV, has a peak of 27 at 2.2 eV.", "Light of 589 nm lies above the direct gap, so the index there is the real part of a complex one, which we haven't tested and which can change fast with the wavelength. The mean index doesn't rise from 656 nm to 486, where it is 5.32 and 3.93, so it has no Abbe number.", "Sunlight (AM1.5G) offers 66.3 mA/cm² above the band gap of 0.52 eV, of which a film 500 nm thick on a mirror, with no reflection at its front, absorbs 47.5 by direct transitions. With only the radiative loss of a perfect absorber with that gap, a film's efficiency would be 10.8%."]}, "run_times": {"this_property": ["HSE06 single point with band energies (12 atoms, 108 k-points, bands at 4 k-points): 94 s on 16 vCPUs (Intel Xeon).", "r²SCAN single point with independent-particle optics (12 atoms, 140 k-points, 70-point k-mesh for the optics, 172 bands, k·p interpolation between the k-points): 4.9 min on 4 vCPUs (Intel Xeon).", "r²SCAN single point with independent-particle optics (12 atoms, 140 k-points, 1 k-point for the optics, 57 empty bands): 81 s on 4 vCPUs (Intel Xeon).", "Together these used 50 vCPU-minutes."]}}